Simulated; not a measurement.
{"formula": "Ni4BP", "space_group": "P4/mmm", "property": "band gap", "method": {"name": "HSE06, without phonons or spin–orbit coupling", "program": "dft", "known_error": "In our tests HSE06 closed several narrow gaps, of up to 0.3 eV, and an optical one of 0.75 eV. A zero can also be false where the real crystal has a lower symmetry."}, "values": {"band_gap_eV": 0.0}, "structure": {"cell": {"a": 3.5, "c": 5.144}, "sites": [["Ni", "4i", 0, 0.5, 0.2339], ["B", "1a", 0, 0, 0], ["P", "1d", 0.5, 0.5, 0.5]], "relaxed_in": "r²SCAN", "starting_structure": "a calculated one from the Alexandria database"}, "ground_state": {"method": "r²SCAN", "program": "dft", "energy_above_hull_meV_per_atom": 58, "band_gap_eV": 0.0, "magnetic_order": "none"}, "run_times": {"this_property": ["HSE06 single point with band energies (6 atoms, 216 k-points, bands at 4 k-points): 9 s on 16 vCPUs (AMD EPYC)."]}}